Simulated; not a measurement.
{"formula": "Dy3Cu4Si4", "space_group": "Immm", "property": "plasma frequency and Fermi velocity", "method": {"name": "r²SCAN", "program": "Our DFT code and BoltzTraP2 26.3.1", "known_error": "In our tests on 28 metals, its plasma frequencies missed the measured ones by 13% in the median and were mostly too high, most of all in the magnets Fe and FeSn, at 1.7 and 2.6 times the measured."}, "notes": ["BoltzTraP2 interpolated the bands from 485 irreducible k-points. The sums over the Fermi surface are at 300 K, without spin–orbit coupling. The plasma frequency is Drude's, unscreened. All electrons are taken to have one mean free path λ, which isn't calculated. Correlations that make electrons heavier are left out.", "The remaining notes are on the crystal's structure and ground state.", "Dy is calculated as trivalent, with its 4f electrons held in the core, so their moment and levels are left out. Its PAW file is pslibrary's, regenerated with an added f projector that was set by agreement with VASP."], "values": {"plasma_frequency_eV": 3.18, "rms_fermi_velocity_1e5_m_per_s": 5.74, "resistivity_times_mean_free_path_1e-16_ohm_m2": 29.8, "lowest_plasma_frequency_eV": 2.47, "highest_plasma_frequency_eV": 3.91, "resistivity_times_mean_free_path_along_best_axis_1e-16_ohm_m2": 21.7, "resistivity_times_mean_free_path_along_worst_axis_1e-16_ohm_m2": 49.0}, "structure": {"cell": {"a": 4.118, "b": 6.505, "c": 13.631}, "sites": [["Dy", "2a", 0, 0, 0], ["Dy", "4j", 0.5, 0, 0.3696], ["Cu", "8l", 0, 0.31, 0.3313], ["Si", "4h", 0, 0.1845, 0.5], ["Si", "4i", 0, 0, 0.216]], "relaxed_in": "r²SCAN", "starting_structure": "a calculated one from the Materials Project"}, "ground_state": {"method": "r²SCAN", "program": "our DFT code", "energy_above_hull_meV_per_atom": 6, "magnetic_order_without_4f_moments": "none"}, "notes_on_the_results": {"notes": ["The plasma frequency is 3.91 eV along a, 3.01 along b and 2.47 along c, with a root mean square of 3.18. On their own k-mesh, these sums have 0.20 states per eV and atom at the Fermi level.", "The resistivity times λ is 21.7 × 10⁻¹⁶ Ω m² along a, 29.2 along b and 49.0 along c, with a harmonic mean of 29.8."]}, "run_times": {"this_property": ["Our DFT code, r²SCAN single point with band energies, 5 runs (11 atoms, 240 k-points): from 11 s (bands at 77 k-points) to 20 s (bands at 485 k-points) on 16 vCPUs (AMD EPYC), summing to 74 s.", "BoltzTraP2, band interpolation and Boltzmann transport, 3 runs (11 atoms, 4 bands): from 3 s (188 irreducible k-points) to 5 s (485 irreducible k-points) on 4 vCPUs (Intel Xeon), summing to 12 s.", "Together these used 21 vCPU-minutes."]}}